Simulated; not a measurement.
{"formula": "LaSbP2", "space_group": "Cm", "property": "plasma frequency and Fermi velocity", "method": {"name": "r²SCAN", "program": "The DFT code and BoltzTraP2 26.3.1", "known_error": "In our tests on 28 metals, its plasma frequencies missed the measured ones by 13% in the median and were mostly too high, most of all in the magnets Fe and FeSn, at 1.7 and 2.6 times the measured."}, "caution": "Some of these results are doubtful; see the notes after them.", "values": {"plasma_frequency_eV": null, "rms_fermi_velocity_1e5_m_per_s": null, "resistivity_times_mean_free_path_1e-16_ohm_m2": null}, "structure": {"cell": {"a": 11.361, "b": 3.999, "c": 4.36, "beta": 91.62}, "sites": [["La", "2a", 0, 0, 0], ["Sb", "2a", 0.237, 0, 0.5487], ["P", "2a", 0.4525, 0, 0.4979], ["P", "2a", 0.721, 0, 0.9509]], "relaxed_in": "r²SCAN", "starting_structure": "a calculated one from the Alexandria database"}, "ground_state": {"method": "r²SCAN", "program": "dft", "energy_above_hull_meV_per_atom": 86, "magnetic_order": "none"}, "notes_on_the_results": {"notes": ["The sums over the Fermi surface are at 300 K, without spin–orbit coupling. The plasma frequency is Drude's, unscreened. All electrons are taken to have one mean free path λ, which isn't calculated. Correlations that make electrons heavier are left out. The figures below failed a check, so they are only a guide, and aren't given as values.", "The plasma frequency is 0.63 eV along c, 0.52 along b and 0.19 normal to the bc plane, with a root mean square of 0.48. The root-mean-square velocity is 4.76 × 10⁵ m/s. On their own k-mesh, these sums have 0.010 states per eV and atom at the Fermi level.", "The resistivity times λ is 643 × 10⁻¹⁶ Ω m² along c, 903 along b and 5200 normal to the bc plane, with a harmonic mean of 1100. A product of over 999 isn't given as a value, since it is only rough, and the k-mesh's noise can make it far too low.", "With under 0.02 states per eV and atom at the Fermi level the sums are unsure, since the k-meshes may miss or misjudge such small pockets of carriers.", "These figures aren't settled: between the two densest k-meshes that were used, the lowest, the middle and the highest plasma frequency differ by 0.01, 0.06 and 0.07 eV, and their root mean square by 10%.", "A plasma frequency under 0.2 eV may be mostly the k-mesh's noise.", "A check of the slopes at some points suggests that the interpolation makes the plasma frequency about 5% too low.", "The remaining notes are on the crystal's structure and ground state.", "The ground state's bands, in r²SCAN, touch or overlap only slightly, and that functional can close a real gap."]}, "run_times": {"this_property": ["r²SCAN single point with band energies, 5 runs (4 atoms, 480 k-points): from 16 s (bands at 205 k-points) to 22 s (bands at 320 k-points) on 4 vCPUs (AMD EPYC), summing to 98 s.", "r²SCAN single point with band energies, 8 runs (4 atoms, 480 k-points): from 9 s (bands at 557 k-points) to 22 s (bands at 3,101 k-points) on 16 vCPUs (AMD EPYC), summing to 2.3 min.", "BoltzTraP2, band interpolation and Boltzmann transport, 3 runs (4 atoms, 3 bands): from 4 s (205 irreducible k-points) to 14 s (1,513 irreducible k-points) on 4 vCPUs (AMD EPYC), summing to 23 s.", "BoltzTraP2, band interpolation and Boltzmann transport, 2 runs (4 atoms, 3 bands): 40 s (4,338 irreducible k-points) and 6.9 min (12,402 irreducible k-points) on 32 vCPUs.", "Together these used 4.8 vCPU-hours."]}}